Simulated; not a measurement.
{"formula": "Ba2TbNbO6", "space_group": "I4/m", "property": "Seebeck coefficient against doping and temperature", "of": {"carriers": "electrons"}, "method": {"name": "Boltzmann equation at a constant relaxation time, on r²SCAN's bands with spin–orbit coupling", "program": "VASP 6.6.1 and BoltzTraP2 26.3.1", "known_error": "In our only tests with gaps over 1 eV in r²SCAN, on three oxides and TiCoSb, whose gaps reach 2.2 eV, it fell short of all 14 measured coefficients, typically by a third."}, "notes": ["The bands are VASP's, with its own PAW files, since our DFT code can't give spin–orbit coupling with the PAW files that we made to hold 4f in the core. So their gap without the coupling can differ from the ground state's.", "BoltzTraP2 interpolated the bands from 488 k-points that symmetry leaves distinct, and misses further points near the edges by about 1 meV.", "Each mass is that of one parabolic band with as many electrons and the same conductivity or Seebeck coefficient.", "The values without an axis are for grains of all orientations side by side.", "While one sign of carrier conducts, the coefficient depends on how the relaxation time changes with energy, and not on its length. The second set of values has scattering in proportion to the density of states, which in doped crystals missed measurements by more, nearly always falling short, and sometimes had the wrong sign.", "Doping only moves the Fermi level in the static crystal's bands, which is crude at 10²¹ per cm³. Phonon drag and polarons are left out, and whether the crystal can be so doped or so heated isn't calculated.", "The remaining notes are on the crystal's structure and ground state.", "Tb is calculated as trivalent, with its 4f electrons held in the core, so their moment and levels are left out. Its PAW file is pslibrary's, regenerated with an added f projector that was set by agreement with VASP.", "Tb's filled 4f level can really lie above the anions' bands, and narrow the gap greatly.", "The gap in r²SCAN is usually too narrow, unless a real 4f level lies inside it."], "caution": "Some of these results are doubtful; see the notes after them.", "structure": {"cell": {"a": 5.975, "c": 8.518}, "sites": [["Ba", "4d", 0, 0.5, 0.25], ["Tb", "2a", 0, 0, 0], ["Nb", "2b", 0, 0, 0.5], ["O", "4e", 0, 0, 0.2651], ["O", "8h", 0.2343, 0.2967, 0]], "relaxed_in": "r²SCAN", "starting_structure": "a measured one from the Crystallography Open Database"}, "values": {"net_doping_per_cm3": [1e+18, 1e+19, 1e+20, 1e+21], "seebeck_coefficient_microvolt_per_K": {"300 K": [-655, -456, -260, -89], "600 K": [-730, -531, -334, -144], "900 K": [-770, -571, -373, -179]}, "seebeck_coefficient_with_scattering_by_density_of_states_microvolt_per_K": {"300 K": [-620, -423, -230, -70], "600 K": [-701, -503, -306, -124], "900 K": [-745, -547, -349, -158]}, "seebeck_coefficient_by_axis_microvolt_per_K": {"a": {"300 K": [-663, -464, -269, -99], "600 K": [-741, -543, -345, -154], "900 K": [-780, -582, -383, -187]}, "c": {"300 K": [-647, -448, -252, -76], "600 K": [-715, -517, -319, -131], "900 K": [-756, -557, -360, -167]}}, "conductivity_over_relaxation_time_1e18_per_ohm_m_s": {"300 K": [0.035, 0.34, 3.4, 33], "600 K": [0.033, 0.33, 3.2, 31], "900 K": [0.031, 0.31, 3.1, 30]}, "conductivity_over_relaxation_time_by_axis_1e18_per_ohm_m_s": {"a": {"300 K": [0.026, 0.26, 2.6, 27], "600 K": [0.027, 0.27, 2.7, 27], "900 K": [0.027, 0.27, 2.7, 27]}, "c": {"300 K": [0.052, 0.52, 5.1, 43], "600 K": [0.044, 0.44, 4.4, 39], "900 K": [0.039, 0.39, 3.9, 36]}}, "fermi_level_above_the_conduction_band_bottom_eV": {"300 K": [-0.13, -0.08, -0.01, 0.09], "600 K": [-0.32, -0.2, -0.08, 0.08], "900 K": [-0.52, -0.35, -0.16, 0.05]}, "conductivity_mass_in_electron_masses": {"300 K": [0.82, 0.82, 0.82, 0.87], "600 K": [0.86, 0.86, 0.87, 0.9], "900 K": [0.91, 0.91, 0.92, 0.95]}, "seebeck_mass_in_electron_masses": {"300 K": [3.5, 3.5, 3.4, 3.1], "600 K": [3.1, 3.1, 3.1, 2.9], "900 K": [2.8, 2.8, 2.8, 2.7]}, "highest_power_factor_over_relaxation_time_1e10_W_per_m_K2_s": {"300 K": 30, "600 K": 66, "900 K": 95}, "doping_at_that_power_factor_per_cm3": {"300 K": 4e+20, "600 K": 8e+20, "900 K": 1e+21}, "seebeck_coefficient_at_that_power_factor_microvolt_per_K": {"300 K": -153, "600 K": -162, "900 K": -179}, "gap_of_these_bands_eV": 3.59}, "ground_state": {"method": "r²SCAN", "program": "our DFT code", "energy_above_hull_meV_per_atom": 0, "magnetic_order_without_4f_moments": "none"}, "notes_on_the_results": {"notes": ["The bands have a gap of 3.59 eV, against a gap of 3.59 eV without spin–orbit coupling. The 4f electrons of Tb are held in the core. That leaves out their moments, which would scatter the carriers, and their levels, which may lie in the gap and trap them.", "Within 0.3 eV of their bottom, the conduction bands have minima at the zone-boundary point k = (0.5, 0.5, 0) (2 valleys), at Γ (one valley), at Γ (one valley, 0.03 eV higher) and at Γ (one valley, 0.13 eV higher). Here k is in the reciprocal axes of the conventional cell. Valleys with a barrier of under 15 meV between them count as one.", "The highest power factor is sought among the dopings of 10¹⁷ to 10²¹ per cm³ that give the coefficient the carriers' own sign, and leave the Fermi level within 0.5 eV of the gap. At 900 K it is still rising at one of those limits."]}, "run_times": {"this_property": ["VASP, r²SCAN single point, 2 runs (10 atoms): 29 s (3×3×3 k-mesh, light settings) and 57 s (5×5×5 k-mesh) on 4 vCPUs (AMD EPYC).", "VASP, r²SCAN single point with band energies (10 atoms, 4×4×4 k-mesh, bands at 111 k-points): 3.4 min on 4 vCPUs (AMD EPYC).", "VASP, r²SCAN+SOC single point with band energies, 3 runs (10 atoms, 4×4×4 k-mesh): from 12 min (bands at 39 k-points) to 31 min (bands at 257 k-points) on 16 vCPUs, summing to 64 min.", "BoltzTraP2, band interpolation and Boltzmann transport (10 atoms, 12 bands, 488 irreducible k-points): 5 s on 4 vCPUs (AMD EPYC).", "BoltzTraP2, band interpolation and search for valleys (10 atoms, 12 bands, 488 irreducible k-points): 3 s on 4 vCPUs (AMD EPYC).", "Together these used 17 vCPU-hours."]}}